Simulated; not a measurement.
{"formula": "CoPt3Te8", "space_group": "C2/m", "property": "one free layer's structure and bands, and the energy to peel it off the crystal", "method": {"name": "r²SCAN+rVV10", "program": "dft", "known_error": "In our tests its exfoliation energies lay within the wide scatter of measurements for three crystals and 35% under the one measurement for a fourth, and of gapless layers only graphene has been compared, whose work function it put 0.3 eV too low."}, "notes": ["Energies are for each Å² that the layer has in the crystal.", "The layer's values leave out spin–orbit coupling.", "The shortest contact between the crystal's layers is Te–Te.", "The layer was relaxed with about 14 Å of vacuum between its images, keeping its symmetry, and wasn't tested for distortions or unstable vibrations. Its cell is converged to about 0.3% by its stress, with any steps made between relaxations in fixed cells.", "The space group and the ground state are the bulk crystal's, as are the sizes of the errors in the later notes, though their warnings about the method hold for the layer too."], "caution": "Some of these results are doubtful; see the notes after them.", "values": {"exfoliation_energy_meV_per_Å2": 33.7, "exfoliation_energy_meV_per_atom": 154, "exfoliation_energy_from_a_better_stacking_meV_per_Å2": 34.0, "layer_band_gap_eV": 0.0, "layer_states_at_fermi_level_per_eV_per_atom": 0.21, "layer_work_function_eV": 5.0, "layer_magnetic_order": "none", "layer_thickness_between_outermost_nuclei_Å": 2.91, "layer_strain_when_freed_percent": -3.2, "layer_spacing_in_the_crystal_Å": 5.33, "shortest_contact_between_layers_Å": 3.46}, "structure": {"free_layer": {"layer_group_in_its_standard_setting": "p-3m1", "cell": {"a": 7.712, "b": 7.712, "gamma": 120.0}, "columns": ["element", "x", "y", "height_Å"], "atoms": [["Co", 0.0, 0.0, 0.0], ["Pt", 0.0, 0.5, 0.0], ["Pt", 0.5, 0.0, 0.0], ["Pt", 0.5, 0.5, 0.0], ["Te", 0.3333, 0.6667, -1.456], ["Te", 0.3182, 0.1591, -1.423], ["Te", 0.8409, 0.1591, -1.423], ["Te", 0.8409, 0.6818, -1.423], ["Te", 0.1591, 0.3182, 1.423], ["Te", 0.1591, 0.8409, 1.423], ["Te", 0.6818, 0.8409, 1.423], ["Te", 0.6667, 0.3333, 1.456]], "relaxed_in": "r²SCAN+rVV10"}, "bulk_crystal": {"cell": {"a": 10.661, "b": 7.97, "c": 8.733, "beta": 127.8}, "sites": [["Co", "2a", 0, 0, 0], ["Pt", "2b", 0, 0.5, 0], ["Pt", "4f", 0.25, 0.25, 0.5], ["Te", "4i", 0.2057, 0, 0.6659], ["Te", "4i", 0.2853, 0, 0.3204], ["Te", "8j", 0.045, 0.2395, 0.8414]], "relaxed_in": "r²SCAN+rVV10", "starting_structure": "a guess, made by putting other elements into another crystal's structure, and relaxing or resizing it with learned potentials"}}, "ground_state": {"method": "r²SCAN+rVV10", "program": "dft", "energy_above_hull_meV_per_atom": 0, "magnetic_order": "none"}, "notes_on_the_results": {"notes": ["By an estimate from runs of rigid layers, the crystal would gain 0.3 meV/Å² by sliding its layers to another stacking."]}, "run_times": {"this_property": ["r²SCAN+rVV10 single point, 14 runs (12 atoms): from 7 s (49 k-points, cell with vacuum) to 55 s (637 k-points) on 16 vCPUs, summing to 6.8 min.", "r²SCAN+rVV10 single point (12 atoms, 64 k-points, cell with vacuum): 32 s on 4 vCPUs (Intel Xeon).", "r²SCAN+rVV10 relaxation in a fixed cell, 5 runs (12 atoms, 49 k-points, cell with vacuum): from 8 s (4 steps) to 14 s (5 steps) on 16 vCPUs, summing to 49 s.", "r²SCAN+rVV10 single point with band energies (12 atoms, 64 k-points, bands at 51 k-points, cell with vacuum): 18 s on 16 vCPUs (AMD EPYC).", "Together these used 2.1 vCPU-hours."]}}